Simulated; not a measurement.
{"formula": "PbO2", "space_group": "I4/m", "property": "spin–orbit splittings at the band edges", "method": {"name": "r²SCAN with spin–orbit coupling", "program": "dft", "known_error": "In our tests on 11 semiconductors with no atom heavier than tellurium, r²SCAN's split-off energies were typically 5% under the measured ones (in Carrier and Wei, arXiv:cond-mat/0403409), while its gaps are usually too narrow, and its spin splittings have had only one test against measurement (Sakano et al., arXiv:1205.3005)."}, "notes": ["The bands, and so the gap, were made self-consistent with spin–orbit coupling, with no atom moved.", "The crystal has an inversion, which with time reversal keeps every level twofold, so no band's spins are split.", "Coordinates of k are in the reciprocal axes of the conventional cell."], "caution": "The crystal's structure or ground state is in some doubt; see the notes after the results.", "values": {"r²SCAN_gap_without_the_coupling_eV": 0.7, "r²SCAN_gap_with_the_coupling_eV": 0.72, "valence_top_at": "zone-boundary point k = (0.5, 0.5, 0.5)", "conduction_bottom_at": "Γ", "valence_spin_splitting_meV": 0, "valence_spin_splitting_coefficient_α_eV_Å": 0, "conduction_spin_splitting_meV": 0, "conduction_spin_splitting_coefficient_α_eV_Å": 0}, "measured": ["Measured on PbO2 (β, P42/mnm): optical gap 1.7 eV."], "structure": {"cell": {"a": 11.205, "c": 3.379}, "sites": [["Pb", "8h", 0.1509, 0.3351, 0], ["O", "8h", 0.0413, 0.6596, 0], ["O", "8h", 0.2893, 0.6559, 0]], "relaxed_in": "r²SCAN", "starting_structure": "a calculated one from the Alexandria database"}, "ground_state": {"method": "r²SCAN", "program": "dft", "energy_above_hull_meV_per_atom": 76, "magnetic_order": "none"}, "notes_on_the_results": {"notes": ["Without the coupling, neither edge is a threefold level that lies clear of the other bands, so no split-off energy is given.", "The remaining notes are on the crystal's structure and ground state.", "The crystal lies 76 meV per atom above another structure of this formula, a measured one (COD 9014175) in space group P4_2/mnm.", "At its size, the gap in r²SCAN is typically 20 to 40% too narrow, by our tests, and can be under half the real one."]}, "run_times": {"this_property": ["r²SCAN+SOC single point with band energies (12 atoms, 81 k-points, with a search for the band edges over many further k-points): 9 s on 16 vCPUs (AMD EPYC)."]}}